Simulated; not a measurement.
{"material": "amorphous Sn₅₈In₂₄Mg₁₈ oxide", "nominal_atomic_percent": {"In": 8.89, "Mg": 6.67, "O": 62.96, "Sn": 21.48}, "how_its_cells_were_made": "The learned potential PET-MAD-S 1.6 cooled 6 melts of about 99 atoms (starting temperature 3400 to 3800 K) at 75 to 250 K/ps, with its pressure corrected to DFT's, to 45% of their starting temperature, and then to 300 K in a few ps. VASP, in r²SCAN+rVV10 without spin, then relaxed each glass's atoms and volume at 0 K. Springs kept the hot anions from pairing. So fast a quench leaves more disorder than a real glass has, and the composition may really crystallise or unmix.", "cell": "Number 5 of 6. One cell's values scatter about the glass's.", "atoms_in_the_cell": {"In": 8, "Mg": 7, "O": 63, "Sn": 22}, "structure": {"method": "A learned potential's quench, last relaxed in r²SCAN+rVV10 by our DFT code.", "cubic_cell_side_angstrom": 10.882, "positions_angstrom": {"In": [[5.9, 5.64, 2.27], [8.42, 7.41, 9.46], [4.74, 9.86, 5.77], [7.34, 1.01, 5.02], [5.96, 8.42, 0.56], [1.11, 6.93, 2.32], [2.17, 1.36, 2.69], [1.39, 1.52, 10.04]], "Mg": [[7.47, 0.09, 0.34], [8.51, 3.88, 6.31], [10.43, 9.62, 10.61], [6.62, 9.03, 3.56], [10.24, 0.78, 1.52], [0.54, 6.2, 5.5], [9.88, 8.76, 6.9]], "O": [[3.05, 8.62, 5.08], [3.04, 0.14, 10.03], [10.11, 7.58, 4.72], [7.47, 9.25, 10.04], [5.72, 1.34, 0.53], [7.04, 6.63, 0.26], [0.66, 9.11, 3.09], [4.8, 5.46, 4.2], [5.09, 8.07, 7.98], [8.0, 7.69, 3.06], [6.46, 10.04, 1.76], [2.84, 7.96, 2.2], [9.44, 9.85, 1.4], [4.63, 5.67, 10.13], [0.11, 1.08, 3.31], [4.02, 2.38, 2.85], [8.58, 1.61, 0.87], [8.44, 4.06, 10.69], [2.49, 8.11, 8.39], [6.74, 2.96, 6.08], [6.89, 1.9, 3.12], [1.33, 5.34, 0.92], [3.26, 10.55, 7.04], [4.83, 5.56, 7.09], [1.11, 8.4, 0.06], [10.34, 0.6, 10.06], [3.13, 2.8, 10.52], [3.56, 3.26, 5.62], [7.6, 4.79, 3.06], [6.36, 0.0, 6.6], [0.21, 10.21, 6.08], [0.05, 3.15, 10.5], [7.25, 5.91, 8.47], [5.41, 10.75, 9.03], [10.08, 6.18, 2.21], [7.78, 5.79, 5.73], [3.56, 10.64, 2.2], [2.63, 0.59, 4.71], [5.63, 7.99, 5.19], [7.57, 1.1, 9.41], [4.07, 8.63, 10.58], [5.82, 3.37, 8.99], [10.12, 8.61, 8.99], [3.93, 2.19, 7.89], [0.8, 2.43, 5.79], [6.12, 3.99, 0.98], [10.12, 4.72, 4.93], [2.19, 5.62, 9.24], [9.78, 3.46, 2.25], [10.11, 6.19, 10.09], [0.24, 6.96, 7.21], [9.07, 10.7, 7.32], [8.25, 10.1, 4.32], [1.57, 3.39, 3.18], [9.15, 2.12, 5.27], [9.43, 2.82, 7.87], [1.28, 0.33, 1.02], [3.78, 5.09, 1.9], [5.57, 10.73, 4.14], [5.39, 7.63, 2.52], [1.19, 1.28, 7.97], [7.85, 8.36, 7.43], [2.13, 6.05, 4.16]], "Sn": [[7.77, 3.14, 1.86], [3.88, 7.26, 3.86], [5.13, 3.54, 6.96], [1.51, 9.83, 4.73], [8.84, 6.1, 3.97], [3.01, 4.72, 0.11], [10.33, 1.26, 6.85], [3.35, 4.13, 3.71], [9.49, 9.06, 3.24], [3.78, 9.64, 8.77], [7.33, 10.35, 8.24], [9.16, 2.24, 9.78], [6.59, 4.89, 10.1], [10.67, 2.93, 4.07], [5.29, 0.81, 2.41], [4.78, 1.7, 9.74], [3.83, 6.59, 8.52], [10.3, 4.77, 0.66], [2.6, 9.54, 0.86], [6.54, 6.97, 6.74], [0.73, 7.2, 9.12], [2.54, 1.61, 6.5]]}}, "density": {"method": "The volume that VASP's r²SCAN+rVV10 gave after the learned potential's quench.", "known_error": "It was 4% from the measured density (root mean square) in 45 oxide glasses and dense films.", "g_per_cm3": 6.07}, "thermal_conductivity": {"method": "Calculated by the harmonic theory of Allen and Feldman, in r²SCAN+rVV10 without spin, by our plane-wave PAW DFT code. That relaxed the cell's atoms again at its volume, to 0.003 eV/Å, and found its force constants by perturbation theory, at 500 eV and Γ. They were interpolated to 4×4×4 wavevectors, with the long-ranged forces of the Born charges. A mode's diffusivity sums its couplings to the others by the heat flux, and we gave that sum's delta function a Gaussian's standard deviation of 1.1 meV, which is four spacings of the lower half of the modes. The modes have Bose–Einstein statistics, and the structure is frozen at every temperature. Anharmonicity, the long free paths of sound waves, any electrons' heat and a film's interfaces are left out.", "known_error": "It usually reads low, and it failed its check on films. For about 55 bulk oxide glasses at room temperature, it gave a median 0.8 of the measured value, and 0.65 to 1.1 for eight in ten. About a quarter of those were measured as diffusivities, which we multiplied by our own heat capacities. For 19 oxide and nitride films the median was 0.8 too, but that range was 0.5 to 1.6, and it predicted the changes between one laboratory's films no better than assuming none. In–Zn and In–Ga–Zn oxides read 0.45 to 0.75, and no oxide of Hf or Zr could be checked. Other temperatures are nearly unchecked, and the cold values can be much lower still, as Si₃N₄'s was at 100 K.", "at_300_k_w_per_m_k": 0.833, "along_x_y_and_z_at_300_k_w_per_m_k": [0.891, 0.81, 0.798], "by_temperature_w_per_m_k": {"100 K": 0.436, "150 K": 0.593, "200 K": 0.702, "250 K": 0.779, "300 K": 0.833, "400 K": 0.899, "500 K": 0.935, "600 K": 0.956}}, "dielectric_response": {"method": "Perturbation theory in r²SCAN+rVV10 by our DFT code, on a shifted 2×2×2 mesh, with the ions' part from the harmonic modes at Γ. One soft mode can dominate that part in a cell.", "known_error": "These weren't themselves checked against measurements. In 356 oxide cells both constants were a median 2% above those of a method in VASP, whose static constant erred by about 25% against measured oxides. That one was 1.6 to 1.8 times too high for five of nine films with much La or Zr, and only 0.4 to 0.6 of the four highest measured constants, those of Nb₂O₅, SrTa₂O₆, LaLuO₃ and a bismuth borate.", "electronic_dielectric_constant": 4.02, "static_dielectric_constant": 13.9, "mean_born_charges_e": {"In": 3.25, "Mg": 2.11, "O": -2.05, "Sn": 4.03}}, "notes_on_the_results": {"remarks": ["1 of the 6 melts showed Bragg peaks at first, and ended amorphous only when cooled again, faster."]}, "run_times": ["r²SCAN+rVV10 relaxation, perturbation theory with a field and Allen–Feldman sums in our DFT code (100 atoms): 646 s on 16 vCPUs (AMD EPYC)."]}